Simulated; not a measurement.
{"formula": "CsAuBr2", "space_group": "R-3m", "property": "band gap", "method": {"name": "HSE06, without phonons or spin–orbit coupling, but for the values that name the coupling", "program": "dft"}, "notes": ["HSE06's band edges were sought on its k-mesh, at points where the ground state's bands lie at or near their edges, and where its own levels pointed to a narrower gap. So a place that symmetry doesn't fix is usually taken from those bands, and is only rough.", "The change that spin–orbit coupling makes to the gap is from HSE06 made self-consistent with it.", "Coordinates of k are in the reciprocal axes of the conventional cell."], "values": {"band_gap_eV": 4.48, "gap_type": "indirect", "valence_top_at": "zone-boundary point k = (0, 0, 1.5)", "conduction_bottom_at": "Γ", "least_direct_gap_eV": 5.02, "least_direct_gap_at": "near k = (0, 0, 0.44)", "band_gap_with_spin_orbit_eV": 4.19, "least_direct_gap_with_spin_orbit_eV": 4.73}, "structure": {"cell": {"a": 5.903, "c": 21.562}, "sites": [["Cs", "3a", 0, 0, 0], ["Au", "3b", 0, 0, 0.5], ["Br", "6c", 0, 0, 0.3891]], "relaxed_in": "r²SCAN+rVV10", "starting_structure": "a calculated one from the Alexandria database"}, "ground_state": {"method": "r²SCAN+rVV10", "program": "dft", "energy_above_hull_meV_per_atom": 195, "band_gap_eV": 3.59, "band_gap_with_spin_orbit_eV": 3.29, "magnetic_order": "none"}, "notes_on_the_results": {"on_the_method": {"known_error": "In our tests on ten ionic halides to which it gave 4 to 6 eV, HSE06 was 1.1 to 2.6 eV narrower than the measured band gap."}}, "run_times": {"this_property": ["HSE06 single point with band energies, 2 runs (4 atoms, 25 k-points): 8 s (bands at 2 k-points) and 12 s (bands at 4 k-points) on 16 vCPUs (Intel Xeon).", "HSE06+SOC single point with band energies (4 atoms, 25 k-points, bands at 2 k-points): 40 s on 16 vCPUs (Intel Xeon).", "Together these used 16 vCPU-minutes."]}}